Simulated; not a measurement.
{"formula": "TlV3O8", "space_group": "P2_1/m", "property": "band gap under pressure", "method": {"name": "r²SCAN, from cells of slightly less and more volume with the shape and atoms relaxed, at 0 K", "program": "dft", "known_error": "In our tests of r²SCAN on nine mostly stiff crystals without moments, the gap's dE/d ln V was on average 1.0 eV from the measured one and its dE/dP 7 meV per GPa, though a soft crystal's error per GPa can be many times that."}, "notes": ["The slopes leave out spin–orbit coupling, which can change them.", "The remaining notes are on the crystal's structure and ground state.", "The gap in r²SCAN is typically 20 to 30% too narrow, by our tests."], "caution": "The crystal's structure or ground state is in some doubt; see the notes after the results.", "structure": {"cell": {"a": 5.016, "b": 8.409, "c": 7.85, "beta": 98.09}, "sites": [["Tl", "2e", 0.0274, 0.25, 0.4418], ["V", "2e", 0.0746, 0.25, 0.9291], ["V", "4f", 0.4442, 0.5544, 0.1838], ["O", "2e", 0.4114, 0.25, 0.7454], ["O", "2e", 0.8896, 0.25, 0.0777], ["O", "4f", 0.1207, 0.6005, 0.2262], ["O", "4f", 0.3185, 0.0879, 0.9946], ["O", "4f", 0.4232, 0.5634, 0.6688]], "relaxed_in": "r²SCAN", "starting_structure": "a measured one from the Crystallography Open Database"}, "values": {"gap_slope_with_pressure_meV_per_GPa": -160, "gap_slope_with_log_volume_eV": 4.44, "least_direct_gap_slope_with_log_volume_eV": 4.44, "hydrostatic_bulk_modulus_GPa": 27.8}, "ground_state": {"method": "r²SCAN", "program": "dft", "energy_above_hull_meV_per_atom": 0, "band_gap_eV": 1.98, "band_gap_with_spin_orbit_eV": 1.97, "magnetic_order": "none"}, "notes_on_the_results": {"notes": ["With 2% less and more volume (steps of 0.02 in ln V), and the shape and atoms relaxed, the pressure changes by +0.61 and −0.50 GPa, which is a bulk modulus of 27.8 GPa. Each 1% of volume changes a by 0.18%, b by 0.34% and c by 0.56%, and the angles too.", "The r²SCAN gap changes by −91 meV when squeezed and by +86 meV when stretched, so dE/d ln V is 4.44 eV and dE/dP is −159.6 meV per GPa.", "The gap stays direct, so the least direct gap has nearly the same slope.", "The remaining notes are on the crystal's structure and ground state.", "Learned potentials relaxed some other structures of this formula and put them higher, and DFT didn't calculate them, so one may still be lower."]}, "run_times": {"this_property": ["r²SCAN relaxation in a fixed cell, 7 runs (24 atoms, 144 k-points): from 16 s (1 step) to 44 s (7 steps) on 16 vCPUs (AMD EPYC), summing to 3.8 min.", "r²SCAN single point with band energies, 3 runs (24 atoms, 36 k-points, bands at 55 k-points): 9 to 10 s each on 16 vCPUs (AMD EPYC), summing to 28 s.", "Together these used 68 vCPU-minutes."]}}